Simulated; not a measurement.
{"pair": "Zn–Cd", "atomic_numbers": [30, 48], "series": ["Short-range repulsion between Zn and another atom", "Short-range repulsion between Cd and another atom"], "about": "The energy of two neutral atoms as they're pushed together, over that of the separate atoms in the same method. It sets how an ion scatters and slows in plasma etching, sputtering and implantation. Each value is that of the lowest electronic state found with the nuclei at rest. A real collision can be too fast to stay in that state, and can eject electrons, and in a solid the neighbours change the last few eV.", "method": "All-electron calculations in PySCF, spin-unrestricted, with scalar relativity (spin-free X2C), Gaussian nuclei, density fitting and no spin–orbit coupling. The basis is Dyall's uncontracted all-electron triple-zeta one, to which we added even-tempered diffuse functions, and d and f functions in its gaps. It has no counterpoise correction. Of the functionals, r²SCAN is the main one, and only ωB97M-V has a term for dispersion.", "search": "At each distance r²SCAN searched the spins and the numbers of filled σ, π, δ and φ orbitals, in the like double-zeta basis, with real orbitals and the symmetry C2v. It moved one electron at a time, tried the neighbouring distances' configurations and orbitals, and tried opposite spins on the two atoms. The other methods ranked up to twelve of its configurations within 2 eV of its lowest, in that basis. Its own lowest few and each of theirs were then run in the triple-zeta basis, where each method gives its lowest. They all start from r²SCAN's orbitals, so they can miss a state that it puts higher or lacks, as where Hartree–Fock would part the two spins further, or slide into another of the same symmetry. No solution's stability was tested, so one may be a saddle point, and too high. For each free atom, up to eight within 2 eV were run in every method. A d-block atom was also run from every high-spin filling of its s and d orbitals, and of their hybrids. Under about 100 eV, Hartree–Fock then made a like search of its own for the pair, and gives the lower of its two results. MP2 and CCSD(T) weren't run on that search's states.", "correlated_methods": "CCSD(T) is unrestricted MP2 in the triple-zeta basis, plus the difference between CCSD(T) and MP2 in the double-zeta one, without its highest empty orbitals. For the pair it's the lowest over the configurations that are lowest in r²SCAN, ωB97M-V or MP2. A run with an amplitude over 0.6 has broken down, and isn't counted, for the pair or for an atom. CCSD(T) also needs the same Hartree–Fock determinant in both bases. So under 100 eV it isn't given where a jump in the difference between their MP2 correlation energies suggests otherwise, as at about 0.2% of points. MP2 and CCSD(T) correlate the outer 24 of the 78 electrons, and are given only at distances where a gap still lies between those and the rest. In MP2 tests of four heavy pairs that freeze shallow shells, that raised the repulsion by up to 4% at 20 to 110 eV, and by up to 16% at a few eV.", "formulas": "ZBL, Kr–C and Molière aren't calculations of this pair. They're the general screened Coulomb formulas that simulators of sputtering and implantation use, with the last two on Firsov's screening length, as in SDTrimSP's manual (Mutzke et al., report IPP 2019-02).", "numerical_checks": "A sample of 89 pairs was searched again, about twice as widely. Atoms with open d shells are the hardest to search, and there is one such atom in 39 of those pairs, and two in 14. Of the sample's 1845 distances, the second search was over 0.05 eV lower at 5 (at worst by 0.08 eV, for Mg–La at 2.2 Å, or 4% of its energy of 2.11 eV), and the first at 4 (at worst by 0.12 eV, for Br–Zr at 2 Å, or 7.1% of its energy of -1.67 eV). At 24 test geometries of 12 pairs, a much finer grid, exact integrals on the same density, and dropping fewer nearly dependent functions each moved r²SCAN's repulsion by at most 0.004 eV, and at most 0.7%.", "lab_check": "This sort of pair hasn't been checked against measurements, which we have only for pairs of noble gases. Pairs of noble gases missed our check against 26 curves of 14 pairs, which were fitted to the scattering of fast beams between 1954 and 1974, and mostly come from one review (Leonas, Sov. Phys. Usp. 15, 266 (1973)). At the middles of those curves, from 0.4 to 78 eV, r²SCAN's closest approach is off by a mean 5.4% (the mark was 5%, the signed mean is +3.7% and the worst 13%), CCSD(T)'s by 5.4% and the ZBL formula's by 9.7%. In its changes between pairs, of a mean 0.61 Å, r²SCAN is off by 21% (the mark was a third), with the right sign in 219 of the 222 over 0.1 Å.", "doubts": ["Some of these results are doubtful; see the notes after them."], "free_atoms_in_r²SCAN": {"Zn": {"spin": 0, "highest_filled_level_eV": -6.22}, "Cd": {"spin": 0, "highest_filled_level_eV": -5.84}}, "energies_eV": [{"distance_Å": 0.3, "r²SCAN": 8968.0, "LDA": 8946.9, "PBE0": 8963.2, "ωB97M-V": 8968.1, "Hartree–Fock": 8976.4, "ZBL": 9116.5, "Kr–C": 8799.2, "Molière": 9260.2}, {"distance_Å": 0.35, "r²SCAN": 6008.2, "LDA": 5990.6, "PBE0": 6004.0, "ωB97M-V": 6008.3, "Hartree–Fock": 6013.3, "ZBL": 6128.1, "Kr–C": 5919.6, "Molière": 6506.1}, {"distance_Å": 0.4, "r²SCAN": 4191.1, "LDA": 4176.7, "PBE0": 4188.1, "ωB97M-V": 4191.9, "Hartree–Fock": 4196.1, "ZBL": 4262.3, "Kr–C": 4110.4, "Molière": 4716.1}, {"distance_Å": 0.45, "r²SCAN": 3025.1, "LDA": 3013.4, "PBE0": 3023.4, "ωB97M-V": 3026.4, "Hartree–Fock": 3031.7, "ZBL": 3046.7, "Kr–C": 2927.8, "Molière": 3495.7}, {"distance_Å": 0.5, "r²SCAN": 2162.5, "LDA": 2153.8, "PBE0": 2161.1, "ωB97M-V": 2163.7, "Hartree–Fock": 2165.3, "ZBL": 2226.9, "Kr–C": 2130.1, "Molière": 2634.0}, {"distance_Å": 0.6, "r²SCAN": 1145.1, "LDA": 1139.6, "PBE0": 1144.6, "ωB97M-V": 1146.4, "Hartree–Fock": 1146.5, "ZBL": 1253.4, "Kr–C": 1186.4, "Molière": 1548.4}, {"distance_Å": 0.7, "r²SCAN": 660.3, "LDA": 656.4, "PBE0": 660.3, "ωB97M-V": 661.6, "Hartree–Fock": 662.0, "ZBL": 743.4, "Kr–C": 696.5, "Molière": 939.7}, {"distance_Å": 0.8, "r²SCAN": 405.5, "LDA": 402.5, "PBE0": 405.8, "ωB97M-V": 406.8, "Hartree–Fock": 407.8, "ZBL": 458.5, "Kr–C": 425.1, "Molière": 583.0}, {"distance_Å": 0.9, "r²SCAN": 256.9, "LDA": 254.5, "PBE0": 257.4, "ωB97M-V": 258.2, "Hartree–Fock": 259.4, "MP2": 258.9, "CCSD(T)": 259.1, "ZBL": 291.4, "Kr–C": 267.0, "Molière": 367.6}, {"distance_Å": 1.0, "r²SCAN": 164.8, "LDA": 162.8, "PBE0": 165.7, "ωB97M-V": 166.4, "Hartree–Fock": 168.3, "MP2": 166.4, "CCSD(T)": 167.0, "ZBL": 190.0, "Kr–C": 171.5, "Molière": 234.7}, {"distance_Å": 1.1, "r²SCAN": 105.5, "LDA": 103.9, "PBE0": 106.2, "ωB97M-V": 106.8, "Hartree–Fock": 108.3, "MP2": 106.1, "CCSD(T)": 106.9, "ZBL": 126.5, "Kr–C": 111.9, "Molière": 151.4}, {"distance_Å": 1.2, "r²SCAN": 67.19, "LDA": 65.99, "PBE0": 67.83, "ωB97M-V": 68.35, "Hartree–Fock": 69.15, "MP2": 67.43, "CCSD(T)": 68.05, "ZBL": 85.91, "Kr–C": 73.98, "Molière": 98.46}, {"distance_Å": 1.3, "r²SCAN": 43.27, "LDA": 42.41, "PBE0": 43.88, "ωB97M-V": 44.32, "Hartree–Fock": 44.77, "MP2": 43.42, "CCSD(T)": 43.96, "ZBL": 59.35, "Kr–C": 49.39, "Molière": 64.49}, {"distance_Å": 1.4, "r²SCAN": 28.28, "LDA": 27.4, "PBE0": 28.86, "ωB97M-V": 29.22, "Hartree–Fock": 29.53, "MP2": 28.39, "CCSD(T)": 28.82, "ZBL": 41.66, "Kr–C": 33.24, "Molière": 42.49}, {"distance_Å": 1.5, "r²SCAN": 18.65, "LDA": 17.78, "PBE0": 19.14, "ωB97M-V": 19.39, "Hartree–Fock": 19.88, "MP2": 18.66, "CCSD(T)": 19.05, "ZBL": 29.67, "Kr–C": 22.51, "Molière": 28.14}, {"distance_Å": 1.6, "r²SCAN": 12.34, "LDA": 11.58, "PBE0": 12.8, "ωB97M-V": 13.02, "Hartree–Fock": 13.68, "MP2": 12.37, "CCSD(T)": 12.74, "ZBL": 21.42, "Kr–C": 15.33, "Molière": 18.72}, {"distance_Å": 1.8, "r²SCAN": 5.474, "LDA": 4.882, "PBE0": 5.865, "ωB97M-V": 6.042, "Hartree–Fock": 6.969, "MP2": 5.556, "CCSD(T)": 5.865, "ZBL": 11.56, "Kr–C": 7.2, "Molière": 8.375}, {"distance_Å": 2.0, "r²SCAN": 2.43, "LDA": 1.961, "PBE0": 2.74, "ωB97M-V": 2.889, "Hartree–Fock": 3.692, "MP2": 2.535, "CCSD(T)": 2.784, "ZBL": 6.489, "Kr–C": 3.428, "Molière": 3.795}, {"distance_Å": 2.2, "r²SCAN": 1.042, "LDA": 0.672, "PBE0": 1.278, "ωB97M-V": 1.405, "Hartree–Fock": 2.055, "MP2": 1.156, "CCSD(T)": 1.35, "ZBL": 3.758, "Kr–C": 1.649, "Molière": 1.737}, {"distance_Å": 2.4, "r²SCAN": 0.402, "LDA": 0.109, "PBE0": 0.576, "ωB97M-V": 0.683, "Hartree–Fock": 1.212, "MP2": 0.511, "CCSD(T)": 0.662, "ZBL": 2.229, "Kr–C": 0.8, "Molière": 0.801}, {"distance_Å": 2.6, "r²SCAN": 0.111, "LDA": -0.125, "PBE0": 0.234, "ωB97M-V": 0.321, "Hartree–Fock": 0.76, "MP2": 0.205, "CCSD(T)": 0.324, "ZBL": 1.347, "Kr–C": 0.391, "Molière": 0.372}, {"distance_Å": 2.8, "r²SCAN": -0.014, "LDA": -0.206, "PBE0": 0.069, "ωB97M-V": 0.137, "Hartree–Fock": 0.497, "MP2": 0.058, "CCSD(T)": 0.153, "ZBL": 0.825, "Kr–C": 0.192, "Molière": 0.174}, {"distance_Å": 3.0, "r²SCAN": -0.06, "LDA": -0.218, "PBE0": -0.007, "ωB97M-V": 0.042, "Hartree–Fock": 0.326, "MP2": -0.012, "CCSD(T)": 0.065, "ZBL": 0.511, "Kr–C": 0.095, "Molière": 0.082}], "closest_approach": {"about": "The turning point of a head-on collision with that energy in the centre-of-mass frame, by interpolating each method's energies.", "values": [{"energy_eV": 1, "distance_Å": {"r²SCAN": 2.209, "LDA": 2.131, "PBE0": 2.263, "ωB97M-V": 2.295, "Hartree–Fock": 2.48, "MP2": 2.236, "CCSD(T)": 2.284, "ZBL": 2.721, "Kr–C": 2.338, "Molière": 2.343}, "formulas'_errors_in_%_of_r²SCAN's_distance": {"ZBL": 23.2, "Kr–C": 5.8, "Molière": 6.0}, "of_the_methods_but_Hartree–Fock": {"spread_in_%_of_r²SCAN's_distance": 7.4, "against_ZBL": "all stop the atoms closer together"}}, {"energy_eV": 3, "distance_Å": {"r²SCAN": 1.948, "LDA": 1.909, "PBE0": 1.976, "ωB97M-V": 1.99, "Hartree–Fock": 2.069, "MP2": 1.957, "CCSD(T)": 1.98, "ZBL": 2.285, "Kr–C": 2.036, "Molière": 2.06}, "formulas'_errors_in_%_of_r²SCAN's_distance": {"ZBL": 17.3, "Kr–C": 4.5, "Molière": 5.7}, "of_the_methods_but_Hartree–Fock": {"spread_in_%_of_r²SCAN's_distance": 4.1, "against_ZBL": "all stop the atoms closer together"}}, {"energy_eV": 10, "distance_Å": {"r²SCAN": 1.651, "LDA": 1.634, "PBE0": 1.662, "ωB97M-V": 1.668, "Hartree–Fock": 1.69, "MP2": 1.652, "CCSD(T)": 1.661, "ZBL": 1.849, "Kr–C": 1.713, "Molière": 1.756}, "formulas'_errors_in_%_of_r²SCAN's_distance": {"ZBL": 12.0, "Kr–C": 3.7, "Molière": 6.3}, "of_the_methods_but_Hartree–Fock": {"spread_in_%_of_r²SCAN's_distance": 2.0, "against_ZBL": "all stop the atoms closer together"}}, {"energy_eV": 30, "distance_Å": {"r²SCAN": 1.386, "LDA": 1.379, "PBE0": 1.391, "ωB97M-V": 1.394, "Hartree–Fock": 1.396, "MP2": 1.387, "CCSD(T)": 1.39, "ZBL": 1.497, "Kr–C": 1.426, "Molière": 1.484}, "formulas'_errors_in_%_of_r²SCAN's_distance": {"ZBL": 8.0, "Kr–C": 2.9, "Molière": 7.1}, "of_the_methods_but_Hartree–Fock": {"spread_in_%_of_r²SCAN's_distance": 1.0, "against_ZBL": "all stop the atoms closer together"}}, {"energy_eV": 100, "distance_Å": {"r²SCAN": 1.112, "LDA": 1.108, "PBE0": 1.113, "ωB97M-V": 1.115, "Hartree–Fock": 1.118, "MP2": 1.113, "CCSD(T)": 1.115, "ZBL": 1.16, "Kr–C": 1.127, "Molière": 1.196}, "formulas'_errors_in_%_of_r²SCAN's_distance": {"ZBL": 4.4, "Kr–C": 1.4, "Molière": 7.6}, "of_the_methods_but_Hartree–Fock": {"spread_in_%_of_r²SCAN's_distance": 0.6, "against_ZBL": "all stop the atoms closer together"}}, {"energy_eV": 300, "distance_Å": {"r²SCAN": 0.866, "LDA": 0.864, "PBE0": 0.866, "ωB97M-V": 0.866, "Hartree–Fock": 0.867, "ZBL": 0.893, "Kr–C": 0.874, "Molière": 0.945}, "formulas'_errors_in_%_of_r²SCAN's_distance": {"ZBL": 3.2, "Kr–C": 1.0, "Molière": 9.2}, "of_the_methods_but_Hartree–Fock": {"spread_in_%_of_r²SCAN's_distance": 0.3, "against_ZBL": "all stop the atoms closer together"}}, {"energy_eV": 1000, "distance_Å": {"r²SCAN": 0.623, "LDA": 0.623, "PBE0": 0.623, "ωB97M-V": 0.624, "Hartree–Fock": 0.624, "ZBL": 0.642, "Kr–C": 0.631, "Molière": 0.687}, "formulas'_errors_in_%_of_r²SCAN's_distance": {"ZBL": 3.0, "Kr–C": 1.2, "Molière": 10.2}, "of_the_methods_but_Hartree–Fock": {"spread_in_%_of_r²SCAN's_distance": 0.2, "against_ZBL": "all stop the atoms closer together"}}, {"energy_eV": 3000, "distance_Å": {"r²SCAN": 0.4513, "LDA": 0.4507, "PBE0": 0.4512, "ωB97M-V": 0.4513, "Hartree–Fock": 0.4516, "ZBL": 0.4524, "Kr–C": 0.4463, "Molière": 0.4767}, "formulas'_errors_in_%_of_r²SCAN's_distance": {"ZBL": 0.2, "Kr–C": -1.1, "Molière": 5.6}, "of_the_methods_but_Hartree–Fock": {"spread_in_%_of_r²SCAN's_distance": 0.1, "against_ZBL": "all stop the atoms closer together"}}]}, "momentum_transfer_cross_section": {"about": "The classical scattering integral of 1 − cos θ over the impact area, at that energy in the centre-of-mass frame, by our own quadrature. A calculated curve counts only where it's positive, so the pair's attraction is left out. The nuclear stopping is the energy that the moving atom loses to one at rest, integrated over the impact area, and so is that area times half its loss in a head-on collision. It's for the elements' mean masses, and leaves out electronic stopping.", "values": [{"energy_eV": 100, "area_Å²": {"r²SCAN": 4.43, "LDA": 4.41, "PBE0": 4.45, "ωB97M-V": 4.46, "Hartree–Fock": 4.46, "MP2": 4.44, "CCSD(T)": 4.45, "ZBL": 4.93, "Kr–C": 4.61, "Molière": 5.13}, "formulas'_errors_in_%_of_r²SCAN's_area": {"ZBL": 11.1, "Kr–C": 4.0, "Molière": 15.6}, "nuclear_stopping": {"Zn on Cd": {"energy_in_the_laboratory_eV": 158, "eV_Å²": {"r²SCAN": 326.0, "ZBL": 362.0}}, "Cd on Zn": {"energy_in_the_laboratory_eV": 272, "eV_Å²": {"r²SCAN": 561.0, "ZBL": 623.0}}}}, {"energy_eV": 300, "area_Å²": {"r²SCAN": 2.81, "LDA": 2.8, "PBE0": 2.82, "ωB97M-V": 2.82, "Hartree–Fock": 2.83, "ZBL": 2.99, "Kr–C": 2.86, "Molière": 3.3}, "formulas'_errors_in_%_of_r²SCAN's_area": {"ZBL": 6.5, "Kr–C": 1.8, "Molière": 17.4}, "nuclear_stopping": {"Zn on Cd": {"energy_in_the_laboratory_eV": 474, "eV_Å²": {"r²SCAN": 620.0, "ZBL": 661.0}}, "Cd on Zn": {"energy_in_the_laboratory_eV": 816, "eV_Å²": {"r²SCAN": 1070.0, "ZBL": 1140.0}}}}, {"energy_eV": 1000, "area_Å²": {"r²SCAN": 1.51, "LDA": 1.51, "PBE0": 1.51, "ωB97M-V": 1.51, "Hartree–Fock": 1.51, "ZBL": 1.61, "Kr–C": 1.55, "Molière": 1.84}, "formulas'_errors_in_%_of_r²SCAN's_area": {"ZBL": 6.3, "Kr–C": 2.6, "Molière": 21.6}, "nuclear_stopping": {"Zn on Cd": {"energy_in_the_laboratory_eV": 1582, "eV_Å²": {"r²SCAN": 1110.0, "ZBL": 1180.0}}, "Cd on Zn": {"energy_in_the_laboratory_eV": 2719, "eV_Å²": {"r²SCAN": 1910.0, "ZBL": 2030.0}}}}, {"energy_eV": 3000, "area_Å²": {"r²SCAN": 0.808, "LDA": 0.806, "PBE0": 0.808, "ωB97M-V": 0.808, "Hartree–Fock": 0.809, "ZBL": 0.832, "Kr–C": 0.808, "Molière": 0.946}, "formulas'_errors_in_%_of_r²SCAN's_area": {"ZBL": 3.0, "Kr–C": 0.0, "Molière": 17.0}, "nuclear_stopping": {"Zn on Cd": {"energy_in_the_laboratory_eV": 4745, "eV_Å²": {"r²SCAN": 1780.0, "ZBL": 1840.0}}, "Cd on Zn": {"energy_in_the_laboratory_eV": 8158, "eV_Å²": {"r²SCAN": 3070.0, "ZBL": 3160.0}}}}]}, "electronic_states": {"about": "In r²SCAN. The screening is the energy as a share of the bare nuclei's repulsion. The spin is the excess of electrons with one spin over those with the other, or 2S. Where S² is well over S(S + 1), the determinant mixes several spin states, and its spin needn't be the true ground state's. Other methods' spins are given where their lowest configuration's differs. A dipole is positive if the second atom's end is. The next configuration's energy is over the lowest's, and is given only where one that was run lies within 1 eV. It has to differ in its numbers of σ, π, δ or φ electrons, or of doubly filled orbitals.", "values": [{"distance_Å": 0.3, "screening": 0.13, "electrons": "30 σ, 32 π, 12 δ, 4 φ", "spin": 0, "S²": 0.0, "highest_filled_level_eV": -0.9, "dipole_D": 0.31, "starts_tried": 18}, {"distance_Å": 0.35, "screening": 0.101, "electrons": "30 σ, 36 π, 12 δ", "spin": 0, "S²": 0.0, "highest_filled_level_eV": -6.62, "dipole_D": 0.04, "starts_tried": 7}, {"distance_Å": 0.4, "screening": 0.0808, "electrons": "30 σ, 36 π, 12 δ", "spin": 0, "S²": 0.0, "highest_filled_level_eV": -6.95, "dipole_D": 1.31, "starts_tried": 8}, {"distance_Å": 0.45, "screening": 0.0657, "electrons": "30 σ, 36 π, 12 δ", "spin": 0, "S²": 0.0, "highest_filled_level_eV": -6.4, "dipole_D": 3.0, "spin_in_other_methods": {"Hartree–Fock": 2}, "next_configuration_eV": 0.29, "starts_tried": 12}, {"distance_Å": 0.5, "screening": 0.0521, "electrons": "32 σ, 34 π, 12 δ", "spin": 2, "S²": 2.01, "highest_filled_level_eV": -5.71, "dipole_D": -1.5, "starts_tried": 11}, {"distance_Å": 0.6, "screening": 0.0331, "electrons": "32 σ, 34 π, 12 δ", "spin": 2, "S²": 2.01, "highest_filled_level_eV": -4.95, "dipole_D": -1.72, "starts_tried": 11}, {"distance_Å": 0.7, "screening": 0.0223, "electrons": "32 σ, 34 π, 12 δ", "spin": 2, "S²": 2.01, "highest_filled_level_eV": -5.28, "dipole_D": -1.73, "starts_tried": 10}, {"distance_Å": 0.8, "screening": 0.0156, "electrons": "32 σ, 34 π, 12 δ", "spin": 2, "S²": 2.01, "highest_filled_level_eV": -5.82, "dipole_D": -1.18, "starts_tried": 10}, {"distance_Å": 0.9, "screening": 0.0111, "electrons": "32 σ, 34 π, 12 δ", "spin": 2, "S²": 2.02, "highest_filled_level_eV": -5.79, "dipole_D": -0.7, "next_configuration_eV": 0.83, "starts_tried": 11}, {"distance_Å": 1.0, "screening": 0.00795, "electrons": "32 σ, 34 π, 12 δ", "spin": 2, "S²": 2.01, "highest_filled_level_eV": -5.49, "dipole_D": -0.41, "spin_in_other_methods": {"Hartree–Fock": 4}, "starts_tried": 15}, {"distance_Å": 1.1, "screening": 0.00559, "electrons": "32 σ, 34 π, 12 δ", "spin": 2, "S²": 2.07, "highest_filled_level_eV": -4.66, "dipole_D": 0.01, "next_configuration_eV": 0.15, "starts_tried": 16}, {"distance_Å": 1.2, "screening": 0.00389, "electrons": "33 σ, 33 π, 12 δ", "spin": 2, "S²": 2.01, "highest_filled_level_eV": -4.41, "dipole_D": -0.11, "next_configuration_eV": 0.41, "starts_tried": 12}, {"distance_Å": 1.3, "screening": 0.00271, "electrons": "33 σ, 33 π, 12 δ", "spin": 2, "S²": 2.01, "highest_filled_level_eV": -4.16, "dipole_D": -0.02, "next_configuration_eV": 0.45, "starts_tried": 12}, {"distance_Å": 1.4, "screening": 0.00191, "electrons": "33 σ, 33 π, 12 δ", "spin": 2, "S²": 2.01, "highest_filled_level_eV": -3.96, "dipole_D": 0.03, "spin_in_other_methods": {"LDA": 0, "ωB97M-V": 0, "MP2": 0, "CCSD(T)": 0}, "next_configuration_eV": 0.14, "starts_tried": 12}, {"distance_Å": 1.5, "screening": 0.00135, "electrons": "34 σ, 32 π, 12 δ", "spin": 0, "S²": 0.0, "highest_filled_level_eV": -4.13, "dipole_D": -0.18, "spin_in_other_methods": {"Hartree–Fock": 2}, "next_configuration_eV": 0.13, "starts_tried": 11}, {"distance_Å": 1.6, "screening": 0.000952, "electrons": "34 σ, 32 π, 12 δ", "spin": 0, "S²": 0.0, "highest_filled_level_eV": -4.2, "dipole_D": -0.16, "spin_in_other_methods": {"Hartree–Fock": 2}, "next_configuration_eV": 0.37, "starts_tried": 11}, {"distance_Å": 1.8, "screening": 0.000475, "electrons": "34 σ, 32 π, 12 δ", "spin": 0, "S²": 0.0, "highest_filled_level_eV": -4.34, "dipole_D": -0.12, "spin_in_other_methods": {"Hartree–Fock": 2}, "next_configuration_eV": 0.77, "starts_tried": 8}, {"distance_Å": 2.0, "screening": 0.000234, "electrons": "34 σ, 32 π, 12 δ", "spin": 0, "S²": 0.0, "highest_filled_level_eV": -4.47, "dipole_D": -0.08, "starts_tried": 8}, {"distance_Å": 2.2, "screening": 0.000111, "electrons": "34 σ, 32 π, 12 δ", "spin": 0, "S²": 0.0, "highest_filled_level_eV": -4.61, "dipole_D": -0.06, "starts_tried": 8}, {"distance_Å": 2.4, "screening": 4.66e-05, "electrons": "34 σ, 32 π, 12 δ", "spin": 0, "S²": 0.0, "highest_filled_level_eV": -4.75, "dipole_D": -0.04, "starts_tried": 8}, {"distance_Å": 2.6, "screening": 1.39e-05, "electrons": "34 σ, 32 π, 12 δ", "spin": 0, "S²": 0.0, "highest_filled_level_eV": -4.89, "dipole_D": -0.03, "starts_tried": 8}, {"distance_Å": 2.8, "screening": -1.88e-06, "electrons": "34 σ, 32 π, 12 δ", "spin": 0, "S²": 0.0, "highest_filled_level_eV": -5.04, "dipole_D": -0.02, "starts_tried": 8}, {"distance_Å": 3.0, "screening": -8.68e-06, "electrons": "34 σ, 32 π, 12 δ", "spin": 0, "S²": 0.0, "highest_filled_level_eV": -5.18, "dipole_D": -0.02, "starts_tried": 7}]}, "convergence_with_the_basis": [{"distance_Å": 0.45, "r²SCAN_eV": {"double_zeta": 3071.4, "triple_zeta": 3025.1, "quadruple_zeta": 3017.0}, "triple_over_quadruple_in_%": 0.3}, {"distance_Å": 0.9, "r²SCAN_eV": {"double_zeta": 261.0, "triple_zeta": 256.9, "quadruple_zeta": 256.1}, "triple_over_quadruple_in_%": 0.3}, {"distance_Å": 1.4, "r²SCAN_eV": {"double_zeta": 28.59, "triple_zeta": 28.28, "quadruple_zeta": 28.23}, "triple_over_quadruple_in_%": 0.2}, {"distance_Å": 2.0, "r²SCAN_eV": {"double_zeta": 2.476, "triple_zeta": 2.43, "quadruple_zeta": 2.424}, "triple_over_quadruple_in_%": 0.2}], "against_VASP": {"about": "How close VASP's PAW files can come. These are other runs than those above: r²SCAN without spin and with Fermi smearing of 0.3 eV, for the pair and its atoms, so that both codes treat spin and occupations alike. The values are free energies. VASP had its PBE-made files, a cubic box of 11 Å and the stated cutoff. Its error is against PySCF with all electrons, and includes those of its frozen cores, its overlapping spheres, its cutoff and its box, and that of PySCF's basis. The box's reached 3.5% in tests with Cs, at 3 eV. VASP's error is given as a percentage only where the all-electron repulsion is over 3 eV. A null is a run that didn't converge or finish, as VASP's may not where its spheres overlap far.", "values": [{"distance_Å": 1.0, "all_electrons_eV": 165.0, "VASP_eV": {"Zn and Cd at 400 eV": 156.1, "Zn_sv_GW and Cd_sv_GW at 900 eV": 178.0}, "error_in_%": {"Zn and Cd at 400 eV": -5.3, "Zn_sv_GW and Cd_sv_GW at 900 eV": 7.9}}, {"distance_Å": 1.1, "all_electrons_eV": 105.3, "VASP_eV": {"Zn and Cd at 400 eV": 99.4, "Zn_sv_GW and Cd_sv_GW at 900 eV": 105.6}, "error_in_%": {"Zn and Cd at 400 eV": -5.6, "Zn_sv_GW and Cd_sv_GW at 900 eV": 0.3}}, {"distance_Å": 1.2, "all_electrons_eV": 67.02, "VASP_eV": {"Zn and Cd at 400 eV": 63.86, "Zn_sv_GW and Cd_sv_GW at 900 eV": 65.81}, "error_in_%": {"Zn and Cd at 400 eV": -4.7, "Zn_sv_GW and Cd_sv_GW at 900 eV": -1.8}}, {"distance_Å": 1.3, "all_electrons_eV": 43.08, "VASP_eV": {"Zn and Cd at 400 eV": 41.56, "Zn_sv_GW and Cd_sv_GW at 900 eV": 42.49}, "error_in_%": {"Zn and Cd at 400 eV": -3.5, "Zn_sv_GW and Cd_sv_GW at 900 eV": -1.4}}, {"distance_Å": 1.4, "all_electrons_eV": 28.0, "VASP_eV": {"Zn and Cd at 400 eV": 27.44, "Zn_sv_GW and Cd_sv_GW at 900 eV": 27.9}, "error_in_%": {"Zn and Cd at 400 eV": -2.0, "Zn_sv_GW and Cd_sv_GW at 900 eV": -0.3}}, {"distance_Å": 1.5, "all_electrons_eV": 18.37, "VASP_eV": {"Zn and Cd at 400 eV": 18.35, "Zn_sv_GW and Cd_sv_GW at 900 eV": 18.45}, "error_in_%": {"Zn and Cd at 400 eV": -0.1, "Zn_sv_GW and Cd_sv_GW at 900 eV": 0.4}}, {"distance_Å": 1.6, "all_electrons_eV": 12.14, "VASP_eV": {"Zn and Cd at 400 eV": 12.38, "Zn_sv_GW and Cd_sv_GW at 900 eV": 12.24}, "error_in_%": {"Zn and Cd at 400 eV": 2.0, "Zn_sv_GW and Cd_sv_GW at 900 eV": 0.8}}, {"distance_Å": 1.8, "all_electrons_eV": 5.37, "VASP_eV": {"Zn and Cd at 400 eV": 5.628, "Zn_sv_GW and Cd_sv_GW at 900 eV": 5.406}, "error_in_%": {"Zn and Cd at 400 eV": 4.8, "Zn_sv_GW and Cd_sv_GW at 900 eV": 0.7}}, {"distance_Å": 2.0, "all_electrons_eV": 2.372, "VASP_eV": {"Zn and Cd at 400 eV": 2.486, "Zn_sv_GW and Cd_sv_GW at 900 eV": 2.383}}, {"distance_Å": 2.2, "all_electrons_eV": 1.009, "VASP_eV": {"Zn and Cd at 400 eV": 1.049, "Zn_sv_GW and Cd_sv_GW at 900 eV": 1.016}}]}, "notes_on_the_results": {"doubts": ["At 0.3 Å the outermost electron's level is bound by under 1 eV, if at all, so the basis may hold it too tightly."]}, "run_times": ["a free atom's levels in PySCF, in r²SCAN and then Hartree–Fock, to choose its frozen core, 2 runs (1 atoms): 3 s each on 16 vCPUs (AMD EPYC).", "all-electron runs of a free atom in PySCF: a search of its configurations in r²SCAN, and then LDA, PBE0, ωB97M-V, Hartree–Fock, MP2 and CCSD(T), 2 runs (1 atoms): 11 to 19 s each on 16 vCPUs (AMD EPYC, Intel Xeon).", "all-electron runs of the pair at each distance in PySCF: a search of its configurations in r²SCAN, and then LDA, PBE0, ωB97M-V, Hartree–Fock, MP2 and CCSD(T) (2 atoms): 1,810 s on 32 vCPUs (AMD EPYC).", "a search of the pair's configurations, in all-electron Hartree–Fock in PySCF (2 atoms): 1,137 s on 16 vCPUs (AMD EPYC).", "all-electron r²SCAN single points without spin in PySCF, of the pair and its atoms (2 atoms): 133 s on 16 vCPUs (AMD EPYC)."]}